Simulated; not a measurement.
{"formula": "AgMg2InS4", "space_group": "I-42m", "property": "point defect", "of": {"defect": "F on S's site"}, "method": {"name": "HSE06 supercell at one k-point, with the atoms held where r²SCAN left them after a search in PBEsol, and corrected for its size", "program": "VASP 6.6.1, with our DFT code for the band gap and the permittivities, and pydefect 0.10.1 for the correction", "known_error": "Twenty donors' levels were 0.13 eV from measured ones on average, but the eight deeper than 0.1 eV were 0.3 off and the worst 1.2."}, "notes": ["Charges from +1 to −1 were calculated, in a supercell of 48 atoms whose images lie 10.8 Å apart. There, at one mean-value k-point, away from Γ, VASP relaxed ten defect structures with PBEsol, and then, with r²SCAN, the best at each charge that the defect held. A relaxation stops, often at its first step in the second functional, once it is predicted to gain under 4 meV more in the first or 8 meV in the second, and that gain is counted. One that runs out of steps may have up to 50 meV left. The size correction (after Kumagai and Oba) uses a static permittivity of 7.4 to 7.6 by axis.", "Only the nearest neighbours are listed, so longer bonds may be left out.", "The remaining notes are on the crystal's structure and ground state.", "r²SCAN puts Cu's and Ag's filled d levels too high, so such a compound's gap is typically 0.6 to 1.1 eV too narrow, and can close."], "caution": "Some of these results are doubtful; see the notes after them.", "structure": {"cell": {"a": 5.797, "c": 11.238}, "sites": [["Ag", "2a", 0, 0, 0], ["Mg", "4d", 0, 0.5, 0.25], ["In", "2b", 0, 0, 0.5], ["S", "8i", 0.2429, 0.2429, 0.3698]], "relaxed_in": "r²SCAN", "starting_structure": "a calculated one from the Alexandria database"}, "values": {"host_band_gap_eV": 2.82, "stable_charges": [1, -1], "further_charges_may_be_stable": true, "transition_levels": [{"charges": "+1/-1", "above_valence_band_eV": 1.98, "below_conduction_band_eV": 0.84}]}, "ground_state": {"method": "r²SCAN", "program": "our DFT code", "energy_above_hull_meV_per_atom": 15, "magnetic_order": "none"}, "notes_on_the_results": {"notes": ["VASP then ran HSE06 on three of the defect's structures and on the perfect cell, with the atoms held. Those are the states that were stable in r²SCAN or might become so, and the hybrid hasn't tested any other charge. The valence-band top is the perfect cell's highest level, moved by r²SCAN's step from its k-point to the true top, and the gap of 2.8 eV is HSE06's by our DFT code.", "As the Fermi level rises through the gap, the defect's charge goes from +1 to −1. (+1/−1) lies 1.98 eV above the valence-band top and 0.84 eV below the conduction-band bottom. It takes more than one electron at once, but there the charge 0 lies 0.03 eV higher, so near that a negative U isn't shown.", "Counting from the valence-band top, the study from r²SCAN's energies, in the same gap, has (+1/−1) at 1.86 eV.", "At a charge of +1, it has 2 Mg at 1.93 Å, where S had 2 Mg at 2.45 Å, 1 In at 2.47 Å and 1 Ag at 2.57 Å (of which 1 Ag is now 3.76 Å away and 1 In is now 3.52 Å away), and lies 0.7 Å off the site. At a charge of −1, it has 2 Mg at 1.89 Å, where S had 2 Mg at 2.45 Å, 1 In at 2.47 Å and 1 Ag at 2.57 Å (of which 1 Ag is now 3.23 Å away and 1 In is now 3.17 Å away), and lies 1.4 Å off the site.", "HSE06 often makes so wide a gap too narrow, by a few tenths of an eV or, in the widest, by over 2 eV, so levels may lie further from one edge or both than is given, and one just inside the true gap may be missed."]}, "run_times": {"this_property": ["Our DFT code, r²SCAN single point (8 atoms, 75 k-points): 7 s on 4 vCPUs (AMD EPYC).", "Our DFT code, HSE06 single point (8 atoms, 75 k-points): 27 s on 16 vCPUs (AMD EPYC).", "Our DFT code, r²SCAN single point with band energies (8 atoms, 5×5×5 k-mesh, bands at 4 k-points): 8 s on 4 vCPUs (AMD EPYC).", "Our DFT code, r²SCAN DFPT Γ-point phonons, permittivity and Born charges with their ground state (8 atoms, 75 k-points, further k-points of its own for the field's response): 19 s on 16 vCPUs (AMD EPYC).", "pydefect, finite-size charge corrections, 11 runs: 2 to 3 s each on 4 vCPUs (AMD EPYC), summing to 24 s.", "Its runs, timed or not, include those on the perfect crystal, and the semilocal search for the defect's structures."]}}